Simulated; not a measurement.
{"step": "Mo(acac)* → Mo(CH3C(O)CHC(CH2)O)* + H*", "abbreviations": {"acac": "acetylacetonate, C5H7O2"}, "face": "Mo(321)", "about": "Part of a network of reactions for the thermal atomic layer deposition of Mo on itself. The slab was cut from the crystal at rev-vdW-DF2's lattice (a = 3.149 Å), and is 8.2 Å thick, with its lowest 45% of atoms held. It has narrow (110) terraces, between close-packed steps. In rev-vdW-DF2's tests of this slab with Cl, CO and an adatom, a finer k-mesh than the energies' moved an energy of adsorption by up to 0.02 eV (0.9%), a wider cell (where the site was the same) by 0.010 eV (0.5%), and more held layers by 0.007 eV (0.4%), where the percentages are of those energies' mean size.", "method": "Plane-wave PAW DFT in our DFT code. rev-vdW-DF2 made the structures and vibrations, from starts that learned potentials proposed, and r²SCAN+rVV10, optB88-vdW and RPBE are single points on those structures. optB88-vdW is close kin to rev-vdW-DF2, so their agreement shows little, and RPBE has no dispersion, so it binds large fragments too weakly. A star marks what is adsorbed. Each fragment is alone in its cell on a clean face, where a film that grows is crowded and rough. Energies are electronic, with no zero-point energy unless they say so. The slab is Mo66, with its lowest 30 atoms held, in a cell of 1.11 nm² by 25 Å, with a dipole correction. Its k-mesh is 2×2 shifted for structures and 3×3 for energies, which are extrapolated from a Gaussian smearing of 0.2 eV. Each energy had a search for lower electronic states. rev-vdW-DF2's also tested for a magnet, and the other methods have spin only where it found one. Wavenumbers are with the slab held still, so by the reduced mass the stretch of a bond to one of its atoms is too low, by up to about half where that atom is much the lighter. Reactants and products are each at their lowest found, and apart, from runs that aren't among those timed here. Atoms count as bonded within 1.22 times the sum of their covalent radii plus 0.1 Å, and hollows of different stacking aren't told apart.", "search": "The learned potential PET-MAD began 18 scans and 40 guesses with the bonds half made, and refined the lowest, which it also tried at 24 other places. Another learned potential climbed from 32 copies of the lowest tops. DFT tried 3 of the lowest paths, and a lower one may exist. Moves between sites and conformers are taken to be faster than the step. One calculator jumped between all these structures, which is the likely cause of any warning on its trajectory's energy.", "known_errors": ["Against 15 barriers of small molecules on Ru, Rh, Ir and NiAl, derived from measurements (three are those of functionals that match molecular beams, one of them RPBE), the mean absolute error was 0.41 eV (46% of the mean size) in rev-vdW-DF2, 0.50 (55%) in r²SCAN+rVV10, 0.35 (39%) in optB88-vdW and 0.16 (18%) in RPBE. On average rev-vdW-DF2 put the 7 from the gas 0.56 eV (77%) too low, the 5 splittings on the surface 0.29 eV (31%) too low and the 3 recombinations 0.28 eV (22%) too high. In rev-vdW-DF2, 29 differences between them of over 0.2 eV (0.87 on average) were 58% off, and 86% had the right sign. So rev-vdW-DF2 missed our pass mark (0.2 eV and 25%, with differences under 50% off and 85% right in sign). RPBE met it. Trends between faces are barely tested. No measured case had a halogen, a precursor or a large ligand, or was on Mo or a silicide.", "In all 26 whole reactions that were checked against tabulated enthalpies (of metal halides, carbonyls and RuO₄), all four methods put the way from the gaseous precursor to the film too far uphill, by a mean 1.6 to 1.9 eV a molecule (47% to 57% of the mean size). Their spread doesn't show this error, and how it's shared among the steps is unknown.", "A random 162 steps were searched again on PET-MAD alone, about three times as hard and from another seed. In rev-vdW-DF2 its top was over 0.1 eV lower (about 14% of a typical barrier) in 24, and that much higher in 11. Only 10 of the lower ones were converged saddles that lead to the products, and those were at most 0.5 eV lower.", "As a test of the program alone, VASP made r²SCAN+rVV10 single points on the same structures for 1099 steps of smaller fragments without spin. Its barriers differed from our DFT code's by a mean 0.004 eV (0.6% of their mean size), and by at most 0.03."], "outcome": "The top is a saddle that was converged on DFT's forces, with a negative curvature along its mode. DFT relaxations from its two sides gave the structures before and after it. Those could stop at 0.05 eV/Å, so either may be a shelf and no true minimum.", "top_above_the_reactants_eV": {"rev-vdW-DF2": 0.49, "r²SCAN+rVV10": 0.47, "optB88-vdW": 0.57, "RPBE": 0.46, "range": "0.11 eV, 22% of their mean size (0.10 eV without RPBE)"}, "reaction_energy_eV": {"rev-vdW-DF2": -0.7, "r²SCAN+rVV10": -0.8, "optB88-vdW": -0.55, "RPBE": -0.57, "range": "0.25 eV, 38% of their mean size (0.25 eV without RPBE)", "signs": "agree"}, "rates": {"about": "By transition-state theory, at kT/h over the highest in free energy of the top and the two sides, with no tunnelling, diffusion or count of equivalent paths. Where two fragments meet, a constant is per site, and is to be multiplied by both coverages. The adsorbate's atoms vibrate harmonically on a rigid slab, with imaginary modes and those under 50 cm⁻¹ raised to that, which understates the entropy of what is loosely bound.", "°C": [200, 300, 400], "forward": {"rev-vdW-DF2_zero_point_change_to_the_top_eV": -0.13, "rev-vdW-DF2_prefactor_over_the_top_at_300_°C_per_s": "2.4e+12", "log10_rate_constant_per_s": {"rev-vdW-DF2": [8.5, 9.2, 9.7], "r²SCAN+rVV10": [8.7, 9.4, 9.9], "optB88-vdW": [7.7, 8.5, 9.1], "RPBE": [8.9, 9.5, 10.0], "range": [1.2, 1.0, 0.9], "range_without_RPBE": [1.0, 0.9, 0.8]}}, "backward": {"rev-vdW-DF2_zero_point_change_to_the_top_eV": 0.04, "rev-vdW-DF2_prefactor_over_the_top_at_300_°C_per_s": "1.6e+13", "log10_rate_constant_per_s": {"rev-vdW-DF2": [0.0, 2.4, 4.0], "r²SCAN+rVV10": [-0.8, 1.7, 3.5], "optB88-vdW": [0.8, 3.0, 4.6], "RPBE": [1.8, 3.8, 5.3], "range": [2.6, 2.1, 1.8], "range_without_RPBE": [1.6, 1.3, 1.1]}}}, "in_rev-vdW-DF2": {"apart": {"Mo(acac)*": "Mo to 6 Mo; C to 1 Mo (×2); O to 3 Mo (×2)", "Mo(CH3C(O)CHC(CH2)O)*": "Mo to 6 Mo; C to 2 Mo (×3); C to 1 Mo; H to 1 Mo; O to 2 Mo", "H*": "H to 2 Mo"}, "along_the_path": {"before": {"eV_against_the_top_on_the_structures_mesh": -0.1, "parting_C2–H4_Å": 1.16, "bonded": "Mo to 6 Mo; C to 1 Mo (×3); H to 1 Mo; C to 2 Mo; O to 1 Mo (×2)"}, "top": {"eV_against_the_top_on_the_structures_mesh": 0.0, "parting_C2–H4_Å": 1.41, "bonded": "Mo to 6 Mo; C to 1 Mo (×3); H to 1 Mo; C to 2 Mo; O to 1 Mo (×2)"}, "after": {"eV_against_the_top_on_the_structures_mesh": -0.69, "parting_C2–H4_Å": 3.07, "bonded": "Mo to 6 Mo; C to 1 Mo (×3); H to 3 Mo; C to 2 Mo; O to 1 Mo (×2)"}}, "at_the_top": {"bonds_to_the_slab_Å": {"Mo1–Mo(s)": [2.42, 2.62, 2.72, 2.88, 3.0, 3.04], "C2–Mo(s)": [2.39], "H4–Mo(s)": [1.85], "C6–Mo(s)": [2.52, 2.66], "O7–Mo(s)": [2.18], "C8–Mo(s)": [2.31], "C10–Mo(s)": [2.49], "O15–Mo(s)": [2.13]}, "own_bonds_Å": {"C2–C6": 1.47, "Mo1–O7": 2.23, "C6–O7": 1.38, "C6–C8": 1.45, "C8–C10": 1.42, "C10–C11": 1.5, "Mo1–O15": 2.18, "C10–O15": 1.38}, "bader_charge_e": -1.28, "bader_charges_e": {"Mo1": 0.47, "C2": -0.13, "C6": 0.41, "O7": -1.12, "C8": -0.17, "C10": 0.39, "C11": -0.02, "O15": -1.12}, "work_function_eV": {"clean": 4.45, "with_it": 3.75}, "d_band_centre_of_the_bonded_atoms_when_clean_eV": -0.18, "largest_move_of_a_slab_atom_Å": 0.15, "wavenumbers_cm-1": "852i 91 95 116 159 174 205 216 236 250 261 281 326 341 381 396 412 473 501 572 644 700 818 839 887 965 987 1079 1080 1109 1184 1245 1257 1341 1365 1386 1429 1477 1668 2595 2917 2975 3017 3040 3048", "structure_Å": "Mo1 0.00 0.00 0.72; C2 0.39 4.29 2.35; H3 -0.62 4.22 2.78; H4 -0.02 5.37 1.55; H5 1.09 4.78 3.04; C6 0.87 3.01 1.83; O7 -0.10 2.10 1.47; C8 2.22 2.60 2.15; H9 2.78 3.25 2.83; C10 2.80 1.32 1.89; C11 4.03 0.90 2.63; H12 4.71 0.23 2.02; H13 4.60 1.75 3.02; H14 3.75 0.23 3.47; O15 2.04 0.26 1.45; Mo(s) 1.14 -1.79 -1.45; Mo(s) -0.88 0.12 -1.53; Mo(s) 0.07 2.53 -0.66; Mo(s) 2.15 0.57 -0.66; Mo(s) -0.86 -2.50 0.07; Mo(s) -2.83 -0.72 0.03; Mo(s) 1.02 4.85 0.11; Mo(s) 3.09 2.99 0.05"}}, "run_times": ["a search for a fragment's poses with the learned potential PET-MAD (81 atoms): 797 s on 16 vCPUs (AMD EPYC).", "a search for a step's saddles with the learned potential PET-MAD (81 atoms): 661 s on 16 vCPUs (AMD EPYC).", "rev-vdW-DF2 search for a saddle and its ends in our DFT code, with the learned potential PET-MAD choosing the steps (81 atoms): 965 s on 16 vCPUs (AMD EPYC).", "rev-vdW-DF2 relaxation of a slab in our DFT code (66 atoms): 29 s on 16 vCPUs (AMD EPYC).", "rev-vdW-DF2 single point on a slab in our DFT code, with a search for lower electronic states, 3 runs (66 to 81 atoms): 16 to 351 s each on 16 vCPUs (AMD EPYC).", "r²SCAN+rVV10 single point on a slab in our DFT code, with a search for lower electronic states, 2 runs (66 to 81 atoms): 117 to 230 s each on 16 vCPUs (AMD EPYC, Intel Xeon).", "optB88-vdW single point on a slab in our DFT code, with a search for lower electronic states, 2 runs (66 to 81 atoms): 36 to 145 s each on 16 vCPUs (AMD EPYC).", "RPBE single point on a slab in our DFT code, with a search for lower electronic states, 2 runs (66 to 81 atoms): 34 to 107 s each on 16 vCPUs (AMD EPYC, Intel Xeon).", "searches for saddles and their ends with a learned potential, and not DFT (81 atoms): 27 s on one shared H100.", "rev-vdW-DF2 force constants of an adsorbate by finite differences in our DFT code, 3 runs (81 atoms): 505 to 526 s each on 16 vCPUs (AMD EPYC)."]}